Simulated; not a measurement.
{"formula": "KBaNbSe4", "space_group": "P2_1/m", "property": "spin–orbit splittings at the band edges", "method": {"name": "r²SCAN with spin–orbit coupling", "program": "dft", "known_error": "In our tests on 11 semiconductors with no atom heavier than tellurium, r²SCAN's split-off energies were typically 5% under the measured ones (in Carrier and Wei, arXiv:cond-mat/0403409), while its gaps are usually too narrow, and its spin splittings have had only one test against measurement (Sakano et al., arXiv:1205.3005)."}, "notes": ["The bands, and so the gap, were made self-consistent with spin–orbit coupling, with no atom moved.", "The crystal has an inversion, which with time reversal keeps every level twofold, so no band's spins are split.", "Coordinates of k are in the reciprocal axes of the conventional cell.", "The remaining notes are on the crystal's structure and ground state.", "The gap in r²SCAN+rVV10 is typically 20 to 30% too narrow, by our tests."], "values": {"r²SCAN_gap_without_the_coupling_eV": 1.97, "r²SCAN_gap_with_the_coupling_eV": 1.96, "valence_top_at": "near k = (0.29, 0, 0.08)", "conduction_bottom_at": "Γ", "valence_spin_splitting_meV": 0, "valence_spin_splitting_coefficient_α_eV_Å": 0, "conduction_spin_splitting_meV": 0, "conduction_spin_splitting_coefficient_α_eV_Å": 0}, "structure": {"cell": {"a": 7.315, "b": 7.144, "c": 9.146, "beta": 108.02}, "sites": [["K", "2e", 0.2098, 0.25, 0.4253], ["Ba", "2e", 0.2734, 0.25, 0.9522], ["Nb", "2e", 0.7015, 0.25, 0.7908], ["Se", "2e", 0.8767, 0.25, 0.0615], ["Se", "2e", 0.9099, 0.25, 0.6343], ["Se", "4f", 0.4875, 0.5118, 0.737]], "relaxed_in": "r²SCAN+rVV10", "starting_structure": "a calculated one from the Alexandria database"}, "ground_state": {"method": "r²SCAN+rVV10", "program": "dft", "energy_above_hull_meV_per_atom": 0, "magnetic_order": "none"}, "notes_on_the_results": {"notes": ["Without the coupling, neither edge is a threefold level that lies clear of the other bands, so no split-off energy is given."]}, "run_times": {"this_property": ["r²SCAN single point (14 atoms, 24 k-points): 21 s on 4 vCPUs (Intel Xeon).", "r²SCAN single point (14 atoms, 90 k-points): 7 s on 16 vCPUs (AMD EPYC).", "r²SCAN single point with band energies (14 atoms, 24 k-points, bands at 76 k-points): 10 s on 16 vCPUs (AMD EPYC).", "r²SCAN single point with band energies, 2 runs (14 atoms, 24 k-points): 20 s (bands at 10 k-points) and 25 s (bands at 23 k-points) on 4 vCPUs (Intel Xeon).", "r²SCAN+SOC single point with band energies (14 atoms, 24 k-points, with a search for the band edges over many further k-points): 15 s on 16 vCPUs (AMD EPYC).", "Together these used 13 vCPU-minutes."]}}